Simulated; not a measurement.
{"formula": "Ca3In2P4", "space_group": "Pnnm", "property": "Seebeck coefficient against doping and temperature", "of": {"carriers": "electrons"}, "method": {"name": "Boltzmann equation at a constant relaxation time, on HSE06's bands with spin–orbit coupling, as our own script fitted them to its levels and r²SCAN's", "program": "The DFT code and BoltzTraP2 26.3.1", "known_error": "In our only tests with gaps over 1 eV in r²SCAN, on three oxides and TiCoSb, whose gaps reach 2.2 eV, it fell short of all 14 measured coefficients, typically by a third. Our checks add no k-points between the lines that a note describes, so a value can occasionally be off by several times what they show, above all where many bands cross near an edge, as in a supercell."}, "notes": ["Each mass is that of one parabolic band with as many electrons and the same conductivity or Seebeck coefficient.", "The values without an axis are for grains of all orientations side by side.", "While one sign of carrier conducts, the coefficient depends on how the relaxation time changes with energy, and not on its length. The second set of values has scattering in proportion to the density of states, which in doped crystals missed measurements by more, nearly always falling short, and sometimes had the wrong sign.", "The highest power factor is sought among the dopings of 10¹⁷ to 10²¹ per cm³ that give the coefficient the carriers' own sign, and leave the Fermi level within 0.5 eV of the gap.", "Doping only moves the Fermi level in the static crystal's bands, which is crude at 10²¹ per cm³. Phonon drag and polarons are left out, and whether the crystal can be so doped or so heated isn't calculated.", "The remaining notes are on the crystal's structure and ground state.", "The gap in r²SCAN is typically 20 to 30% too narrow, by our tests."], "caution": "The crystal's structure or ground state is in some doubt; see the notes after the results.", "values": {"net_doping_per_cm3": [1e+18, 1e+19, 1e+20, 1e+21], "seebeck_coefficient_microvolt_per_K": {"300 K": [-465, -274, -115, -20], "600 K": [-565, -368, -182, -43], "900 K": [-615, -417, -225, -69]}, "seebeck_coefficient_with_scattering_by_density_of_states_microvolt_per_K": {"300 K": [-382, -198, -73, -6], "600 K": [-501, -306, -136, -9], "900 K": [-561, -364, -179, -19]}, "seebeck_coefficient_by_axis_microvolt_per_K": {"a": {"300 K": [-462, -268, -100, -29], "600 K": [-547, -350, -162, -53], "900 K": [-597, -400, -208, -80]}, "b": {"300 K": [-436, -244, -85, -32], "600 K": [-536, -340, -162, -101], "900 K": [-610, -414, -231, -145]}, "c": {"300 K": [-469, -279, -120, -18], "600 K": [-571, -374, -186, -37], "900 K": [-618, -420, -227, -60]}}, "conductivity_over_relaxation_time_1e18_per_ohm_m_s": {"300 K": [0.077, 0.76, 6.9, 47], "600 K": [0.068, 0.68, 6.4, 46], "900 K": [0.062, 0.61, 5.9, 44]}, "conductivity_over_relaxation_time_by_axis_1e18_per_ohm_m_s": {"a": {"300 K": [0.034, 0.33, 2.9, 13], "600 K": [0.027, 0.27, 2.4, 13], "900 K": [0.022, 0.22, 2.1, 13]}, "b": {"300 K": [0.022, 0.21, 1.5, 8.2], "600 K": [0.015, 0.15, 1.3, 9.7], "900 K": [0.013, 0.12, 1.2, 11]}, "c": {"300 K": [0.18, 1.7, 16, 120], "600 K": [0.16, 1.6, 16, 120], "900 K": [0.15, 1.5, 15, 110]}}, "undoped_seebeck_coefficient_microvolt_per_K": {"900 K": -139}, "undoped_seebeck_coefficient_with_scattering_by_density_of_states_microvolt_per_K": {"900 K": 218}, "undoped_seebeck_coefficient_by_axis_microvolt_per_K": {"a": {"900 K": 583}, "b": {"900 K": 352}, "c": {"900 K": -675}}, "undoped_conductivity_over_relaxation_time_1e18_per_ohm_m_s": {"900 K": 0.00059}, "undoped_conductivity_over_relaxation_time_by_axis_1e18_per_ohm_m_s": {"a": {"900 K": 0.00058}, "b": {"900 K": 0.00021}, "c": {"900 K": 0.00097}}, "undoped_carriers_of_each_sign_per_cm3": {"900 K": 5300000000000000.0}, "fermi_level_above_the_conduction_band_bottom_eV": {"300 K": [-0.07, 0.0, 0.09, 0.38], "600 K": [-0.2, -0.08, 0.06, 0.37], "900 K": [-0.36, -0.18, 0.02, 0.35]}, "conductivity_mass_in_electron_masses": {"300 K": [0.37, 0.37, 0.41, 0.59], "600 K": [0.41, 0.42, 0.44, 0.61], "900 K": [0.46, 0.46, 0.48, 0.65]}, "seebeck_mass_in_electron_masses": {"300 K": [0.8, 0.83, 0.92, 0.66], "600 K": [0.87, 0.87, 0.88, 0.73], "900 K": [0.86, 0.86, 0.85, 0.79]}, "highest_power_factor_over_relaxation_time_1e10_W_per_m_K2_s": {"300 K": 9.3, "600 K": 22, "900 K": 33}, "doping_at_that_power_factor_per_cm3": {"300 K": 8e+19, "600 K": 1e+20, "900 K": 2e+20}, "seebeck_coefficient_at_that_power_factor_microvolt_per_K": {"300 K": -129, "600 K": -156, "900 K": -165}, "gap_of_these_bands_eV": 1.49}, "structure": {"cell": {"a": 6.523, "b": 15.802, "c": 4.188}, "sites": [["Ca", "2a", 0, 0, 0], ["Ca", "4g", 0.2711, 0.1953, 0], ["In", "4g", 0.1374, 0.4116, 0], ["P", "4g", 0.2363, 0.8283, 0], ["P", "4g", 0.2528, 0.569, 0]], "relaxed_in": "r²SCAN", "starting_structure": "a calculated one from the Alexandria database"}, "ground_state": {"method": "r²SCAN", "program": "dft", "energy_above_hull_meV_per_atom": 0, "magnetic_order": "none"}, "notes_on_the_results": {"notes": ["The bands are r²SCAN's, corrected by a fit to HSE06's own levels at 36 k-points. Near the edges the fit misses a point that is left out of it by about 7 meV, on average.", "The bands have a gap of 1.49 eV, against a gap of 1.15 eV in r²SCAN with spin–orbit coupling.", "The sums count the calculated bands' states within 1.2 eV of the band edges, with BoltzTraP2's limit on the Fermi function's argument (fd._FD_XMAX) set to 60. For the second set, our script finds the mean squared velocity at each energy in bins of 0.005 meV, on up to eight randomly shifted k-meshes.", "BoltzTraP2 interpolated the bands from 514 k-points that symmetry leaves distinct, and misses further points near the edges by about 1 meV. The crystal's lattice planes lie up to 15.8 Å apart, so each k-point near a band edge was put on a line of 16 across the zone, at right angles to those planes. As a check, the sums were repeated with lines of half as many, and with a Fourier series that is smoother from one line to the next, each time with other random shifts. That changes the given tables of Seebeck coefficients and conductivities by 4% or less, with a coefficient's size taken as at least 86 μV/K and at most 500.", "The undoped values hang on the gap, and the coefficient above all on the assumption that electrons and holes have the same relaxation time. At 900 K the two sets disagree even in its sign, so the bands alone don't settle it. At 900 K they hold only for a perfect crystal, since a real one's defects can outnumber so few carriers. At 300 and 600 K so few carriers cross the gap that they aren't given.", "The remaining notes are on the crystal's structure and ground state.", "Learned potentials relaxed some other structures of this formula and put them higher, and DFT didn't calculate them, so one may still be lower."]}, "run_times": {"this_property": ["r²SCAN+SOC single point with band energies, 6 runs (18 atoms, 24 k-points): from 24 s (bands at 9 k-points) to 79 s (bands at 85 k-points) on 16 vCPUs (Intel Xeon), summing to 4.6 min.", "Gaussian-process model of a hybrid's correction to the bands, 3 runs: 2 s each on 4 vCPUs (AMD EPYC), summing to 6 s.", "HSE06+SOC single point with band energies, 3 runs (18 atoms, 12 k-points, light settings): from 1.7 min (bands at 12 k-points) to 2.5 min (bands at 9 k-points) on 32 vCPUs (Intel Xeon), summing to 6.6 min.", "r²SCAN+SOC single point with band energies, 4 runs (18 atoms, 24 k-points): from 66 s (bands at 87 k-points) to 3.4 min (bands at 86 k-points) on 16 vCPUs (Intel Xeon), summing to 9.8 min.", "BoltzTraP2, band interpolation and Boltzmann transport, 3 runs (18 atoms, 13 bands): from 14 s to 18 s (both of those: 514 irreducible k-points) on 4 vCPUs (AMD EPYC), summing to 49 s.", "Together these used 7.4 vCPU-hours."]}}